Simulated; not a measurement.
{"material": "P6₃/mmc Ti(0001) on Fm-3m VN(100)", "family": "joints between two conductors", "design": {"substrate": "VN", "film": "Ti", "fit": 1}, "method": "One abrupt interface between two stoichiometric slabs in vacuum, at 0 K, with the film strained to the substrate. Each crystal was relaxed beforehand in r²SCAN+rVV10 in VASP. The learned potential PET-MAD ranked its faces and endings, and with D3 chose the arrangement, and but for a ferromagnet set the film's thinning and inner displacements and each slab's far face, which DFT holds as they are. r²SCAN+rVV10 in our DFT code (PAW, 480 eV, dipole correction) relaxed up to 6 Å on each side of the interface, and the same atoms of each slab alone, for up to three pairs of endings. The values are those of the pair with the highest work of separation less what its two cuts cost in the potential.", "check_against_measurements": {"summary": "The works were compared with published values for 30 pairs. The 6 pairs of solid elements, whose values rest on estimated surface energies, were 0.27 J/m² off (root mean square), but the 24 of a metal on a carbide, nitride or boride, mostly measured as liquid drops and then raised by 28% (the median by which the solid metals' calculated surface energies exceed their liquids' measured surface tensions), were 1.3 J/m² too high on average, and their differences hardly beat predicting none (1.15 against 1.26 J/m²). The work functions of 41 faces, nearly all of elements, were 0.31 eV off, and 0.11 eV too low on average. Works between other compounds, and the distance, are unchecked. About a fifth of the library was added after this comparison: most of its magnets, ordered alloys and semimetals, every crystal of over 24 atoms, and those with Pr, Nd or a noble gas.", "properties": {"work of separation": {"bar": "missed, with an error in a change of 1.18 J/m², against a bar of 0.45 and 1.44 for predicting no change", "least_change_taken_as_resolved": "1.45 J/m²"}, "contact potential": {"bar": "missed, with an error in a change of 0.41 eV, against a bar of 0.30 and 0.82 for predicting no change", "least_change_taken_as_resolved": "0.45 eV"}}}, "warnings": ["Nothing tests whether the two crystals would react, or whether this interface could be grown. Other faces, endings or oxygen contents can give very different values."], "substrate": {"formula": "VN", "space_group": "Fm-3m", "lattice_lengths_A": [4.099, 4.099, 4.099], "face": "(100)", "cells_in_the_ending": 1, "outer_planes_before_relaxing": "VN, VN at 2.0 Å", "bare_work_function_eV": 3.76}, "film": {"formula": "Ti", "space_group": "P6_3/mmc", "lattice_lengths_A": [2.93, 2.93, 4.638], "face": "(0001)", "cells_in_the_ending": 1, "outer_planes_before_relaxing": "Ti, Ti at 2.3 Å", "bare_work_function_eV": 4.71}, "fit": "8 cells of Ti(0001) on 7 of VN(100), with [11-20] along [011], in 58.8 Å² and 124 atoms; the film is strained by +0.0% and −1.1% in the plane and +0.4% along its normal", "values": {"work_of_separation_J_per_m2": 4.2, "shortest_distance_across_A": 1.98, "contact_potential_eV": 0.94}, "standard_errors": {}, "definitions": {"work_of_separation_J_per_m2": "The energy to part the interface into two relaxed slabs, with the film still strained.", "shortest_distance_across_A": "The shortest distance between an atom of the substrate and one of the film.", "contact_potential_eV": "The film's work function less the substrate's, on the bare faces that join."}, "search": ["the learned potential PET-MAD, with D3's dispersion, relaxed 32 placings, and has a work of separation of 4.57 J/m² for this one", "VN ends, before relaxing and in one cell of its face, in VN, VN at 2.0 Å", "Ti ends, before relaxing and in one cell of its face, in Ti, Ti at 2.3 Å"], "other_endings": [], "bonding": "shortest distance across 1.98 Å (Ti–N, the film's atom first); contacts within 1.17 times their covalent radii and 0.7 Å of both atoms' shortest: Ti–N 23.8 per nm² at 1.98–2.55 Å, Ti–V 10.2 per nm² at 2.44–2.70 Å", "structure": {"cell_A": [[2.899, 0.0, 0.0], [0.0, 20.291, 0.0], [0.0, 0.0, 35.84]], "symbols": "V N V N V N V N V N V N V N V N V N V N V N V N V N V N V N V N V N V N V N V N V N V N V N V N V N V N V N V N V N V N V N V N V N V N V N V N V N V N V N V N V N V N Ti Ti Ti Ti Ti Ti Ti Ti Ti Ti Ti Ti Ti Ti Ti Ti Ti Ti Ti Ti Ti Ti Ti Ti Ti Ti Ti Ti Ti Ti Ti Ti Ti Ti Ti Ti Ti Ti Ti Ti", "substrate_atoms": 84, "positions_from_the_learned_potential_A": [[1.45, 1.45, 7.34], [0.0, 2.9, 7.09], [0.0, 20.29, 9.14], [1.45, 1.45, 9.25], [1.45, 1.45, 11.28], [0.0, 0.0, 11.28], [0.33, 20.29, 13.21], [1.7, 1.47, 13.37], [1.73, 1.41, 15.43], [0.26, 20.27, 15.32], [0.33, 20.17, 17.3], [1.86, 1.14, 18.35], [1.45, 4.35, 7.34], [0.0, 5.8, 7.09], [0.0, 2.9, 9.14], [1.45, 4.35, 9.25], [1.45, 4.35, 11.28], [-0.0, 2.9, 11.28], [0.29, 2.95, 13.24], [1.69, 4.32, 13.42], [1.73, 4.31, 15.75], [0.27, 2.88, 15.49], [0.45, 2.53, 17.49], [2.03, 4.07, 17.94], [1.45, 7.25, 7.34], [0.0, 8.7, 7.09], [0.0, 5.79, 9.14], [1.45, 7.24, 9.25], [1.45, 7.25, 11.28], [-0.0, 5.8, 11.28], [0.26, 5.7, 13.26], [1.66, 7.21, 13.34], [1.53, 7.22, 15.41], [0.18, 5.75, 15.39], [2.75, 6.08, 17.32], [1.46, 7.53, 17.41], [1.45, 10.15, 7.34], [0.0, 11.6, 7.09], [0.0, 8.69, 9.14], [1.45, 10.14, 9.25], [1.45, 10.15, 11.28], [-0.0, 8.7, 11.28], [0.26, 8.68, 13.21], [1.66, 10.14, 13.32], [1.6, 10.18, 15.34], [0.14, 8.72, 15.29], [0.11, 9.01, 17.26], [1.59, 10.31, 18.22], [1.45, 13.05, 7.34], [0.0, 14.5, 7.09], [0.0, 11.59, 9.14], [1.45, 13.04, 9.25], [1.45, 13.04, 11.28], [-0.0, 11.6, 11.28], [0.28, 11.62, 13.2], [1.69, 13.04, 13.33], [1.64, 13.09, 15.43], [0.18, 11.64, 15.3], [0.18, 11.53, 17.26], [1.65, 13.07, 17.45], [1.45, 15.94, 7.34], [0.0, 17.4, 7.09], [0.0, 14.49, 9.14], [1.45, 15.94, 9.25], [1.45, 15.94, 11.28], [-0.0, 14.49, 11.28], [0.3, 14.47, 13.19], [1.7, 15.93, 13.32], [1.67, 15.9, 15.35], [0.21, 14.48, 15.31], [0.22, 14.57, 17.3], [1.72, 16.08, 18.29], [1.45, 18.84, 7.34], [0.0, 0.0, 7.09], [0.0, 17.39, 9.14], [1.45, 18.84, 9.25], [1.45, 18.84, 11.28], [-0.0, 17.39, 11.28], [0.32, 17.4, 13.2], [1.72, 18.84, 13.32], [1.68, 18.87, 15.39], [0.24, 17.38, 15.28], [0.27, 17.12, 17.24], [1.74, 18.67, 17.36], [1.74, 2.71, 28.75], [0.29, 1.85, 26.57], [1.74, 2.71, 24.21], [0.38, 1.9, 22.0], [1.96, 2.73, 19.75], [0.29, 0.17, 28.75], [1.74, 19.61, 26.57], [0.3, 0.18, 24.21], [1.83, 19.62, 21.92], [0.42, 0.44, 19.77], [1.74, 17.93, 28.75], [0.29, 17.07, 26.57], [1.74, 17.93, 24.21], [0.33, 17.13, 21.87], [1.74, 18.19, 19.33], [0.29, 15.39, 28.75], [1.74, 14.53, 26.57], [0.3, 15.4, 24.21], [1.74, 14.51, 21.9], [0.27, 15.62, 19.69], [1.74, 12.86, 28.75], [0.29, 12.0, 26.57], [1.74, 12.86, 24.21], [0.26, 11.95, 21.86], [1.66, 12.97, 19.44], [0.29, 10.32, 28.75], [1.74, 9.46, 26.57], [0.3, 10.32, 24.21], [1.67, 9.37, 21.94], [0.14, 10.24, 19.7], [1.74, 7.78, 28.75], [0.29, 6.92, 26.57], [1.74, 7.79, 24.21], [0.16, 6.87, 21.8], [1.54, 7.67, 19.42], [0.29, 5.25, 28.75], [1.74, 4.39, 26.57], [0.3, 5.25, 24.21], [1.72, 4.45, 21.89], [0.64, 4.97, 19.33]], "relaxed_positions_A": [[1.45, 1.45, 7.34], [0.0, 2.9, 7.09], [0.0, 20.29, 9.14], [1.45, 1.45, 9.25], [1.45, 1.45, 11.28], [0.0, 0.0, 11.28], [0.01, 20.32, 13.28], [1.46, 1.47, 13.42], [1.48, 1.47, 15.53], [0.01, 20.3, 15.36], [0.0, 20.21, 17.32], [1.51, 1.37, 18.16], [1.45, 4.35, 7.34], [0.0, 5.8, 7.09], [0.0, 2.9, 9.14], [1.45, 4.35, 9.25], [1.45, 4.35, 11.28], [0.0, 2.9, 11.28], [0.03, 2.93, 13.26], [1.45, 4.34, 13.42], [1.53, 4.31, 15.69], [0.04, 2.91, 15.48], [0.05, 2.84, 17.51], [1.55, 4.41, 18.0], [1.45, 7.25, 7.34], [0.0, 8.7, 7.09], [0.0, 5.79, 9.14], [1.45, 7.24, 9.25], [1.45, 7.25, 11.28], [0.0, 5.8, 11.28], [-0.02, 5.76, 13.28], [1.43, 7.23, 13.34], [1.4, 7.22, 15.41], [0.01, 5.76, 15.38], [2.74, 6.05, 17.33], [1.38, 7.46, 17.44], [1.45, 10.15, 7.34], [0.0, 11.6, 7.09], [0.0, 8.69, 9.14], [1.45, 10.14, 9.25], [1.45, 10.15, 11.28], [0.0, 8.7, 11.28], [-0.03, 8.71, 13.26], [1.43, 10.15, 13.34], [1.42, 10.2, 15.39], [-0.03, 8.72, 15.31], [-0.04, 8.95, 17.25], [1.41, 10.18, 18.22], [1.45, 13.05, 7.34], [0.0, 14.5, 7.09], [0.0, 11.59, 9.14], [1.45, 13.04, 9.25], [1.45, 13.04, 11.28], [0.0, 11.6, 11.28], [-0.01, 11.6, 13.24], [1.44, 13.04, 13.33], [1.44, 13.04, 15.44], [-0.02, 11.62, 15.35], [-0.02, 11.53, 17.3], [1.44, 13.06, 17.46], [1.45, 15.94, 7.34], [0.0, 17.4, 7.09], [0.0, 14.49, 9.14], [1.45, 15.94, 9.25], [1.45, 15.94, 11.28], [0.0, 14.49, 11.28], [0.0, 14.48, 13.25], [1.45, 15.94, 13.34], [1.45, 15.93, 15.39], [-0.01, 14.48, 15.33], [-0.01, 14.59, 17.27], [1.45, 15.92, 18.18], [1.45, 18.84, 7.34], [0.0, 0.0, 7.09], [0.0, 17.39, 9.14], [1.45, 18.84, 9.25], [1.45, 18.84, 11.28], [0.0, 17.39, 11.28], [0.0, 17.39, 13.25], [1.45, 18.85, 13.33], [1.45, 18.85, 15.43], [-0.0, 17.38, 15.32], [0.0, 17.17, 17.26], [1.46, 18.71, 17.44], [1.46, 2.98, 28.78], [0.01, 2.12, 26.6], [1.46, 2.98, 24.24], [0.04, 2.13, 22.03], [1.56, 2.93, 19.74], [0.01, 0.44, 28.78], [1.46, 19.87, 26.6], [0.01, 0.44, 24.24], [1.5, 19.91, 21.92], [0.08, 0.69, 19.67], [1.46, 18.2, 28.78], [0.01, 17.34, 26.6], [1.46, 18.2, 24.24], [0.02, 17.38, 21.91], [1.46, 18.45, 19.41], [0.01, 15.66, 28.78], [1.46, 14.8, 26.6], [0.01, 15.66, 24.24], [1.46, 14.77, 21.94], [-0.0, 15.76, 19.7], [1.46, 13.12, 28.78], [0.01, 12.26, 26.6], [1.46, 13.13, 24.24], [0.0, 12.22, 21.88], [1.44, 13.22, 19.43], [0.01, 10.59, 28.78], [1.46, 9.73, 26.6], [0.01, 10.59, 24.24], [1.43, 9.65, 22.0], [-0.04, 10.37, 19.73], [1.46, 8.05, 28.78], [0.01, 7.19, 26.6], [1.46, 8.05, 24.24], [-0.06, 7.14, 21.86], [1.4, 7.92, 19.41], [0.01, 5.51, 28.78], [1.46, 4.66, 26.6], [0.01, 5.52, 24.24], [1.44, 4.68, 22.0], [0.22, 5.15, 19.57]], "largest_force_eV_per_A": 0.098}, "run_times": ["structure search with the learned potential PET-MAD and D3 (124 atoms): 180 s on 16 vCPUs (AMD EPYC).", "r²SCAN+rVV10 relaxation of a slab in our DFT code, 4 runs (40 to 124 atoms): 67 to 1,760 s each on 16 vCPUs (AMD EPYC).", "r²SCAN+rVV10 single point of a slab in our DFT code, 3 runs (40 to 124 atoms): 58 to 517 s each on 16 vCPUs (AMD EPYC, Intel Xeon)."]}